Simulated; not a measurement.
{"formula": "Ce5Rh4", "space_group": "Pnma", "property": "a calculation that gave no result", "of": {"calculation": "relaxation and ground state"}, "method": {"name": "r²SCAN", "program": "dft"}, "structure": {"cell": {"a": 7.434, "b": 14.86, "c": 7.604}, "sites": [["Ce", "4c", 0.18, 0.25, 0.026], ["Ce", "8d", 0.009, 0.587, 0.682], ["Ce", "8d", 0.162, 0.62, 0.16], ["Rh", "4c", 0.027, 0.25, 0.612], ["Rh", "4c", 0.3, 0.25, 0.365], ["Rh", "8d", 0.183, 0.043, 0.971]], "relaxed_in": null, "starting_structure": "a measured one from the Crystallography Open Database"}, "notes_on_the_results": {"notes": ["It was stopped before it finished."]}, "run_times": {"relaxation_and_ground_state": ["The learned potential PET-MAD, first guess at the structure, which DFT may not use (36 atoms): 15 s on 4 vCPUs (AMD EPYC).", "r²SCAN single point, 49 runs: from 28 s (36 atoms, 18 k-points, spin-polarised) to 22 min (36 atoms, 48 k-points, spin-polarised, light settings) on 16 vCPUs, summing to 4.9 h.", "r²SCAN relaxation, 2 runs (36 atoms, spin-polarised): 1.9 min (18 k-points, 5 steps) and 1.9 min (48 k-points, 7 steps) on 16 vCPUs.", "r²SCAN single point, with its SCF unconverged, 37 runs (36 atoms, 48 k-points, spin-polarised, light settings): 7.4 to 50 min each on 16 vCPUs, summing to 17 h.", "r²SCAN single point, 18 runs (36 atoms, 48 k-points, spin-polarised, light settings): 21 to 89 min each on 32 vCPUs, summing to 16 h.", "Together these used 848 vCPU-hours."]}}